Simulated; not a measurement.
{"formula": "SrAu2(SO4)4", "space_group": "Fddd", "property": "spin–orbit splittings at the band edges", "method": {"name": "r²SCAN with spin–orbit coupling", "program": "dft", "known_error": "In our tests on 11 semiconductors with no atom heavier than tellurium, r²SCAN's split-off energies were typically 5% under the measured ones (in Carrier and Wei, arXiv:cond-mat/0403409), while its gaps are usually too narrow, and its spin splittings have had only one test against measurement (Sakano et al., arXiv:1205.3005)."}, "notes": ["The bands, and so the gap, were made self-consistent with spin–orbit coupling, with no atom moved.", "The crystal has an inversion, which with time reversal keeps every level twofold, so no band's spins are split.", "Coordinates of k are in the reciprocal axes of the conventional cell.", "The remaining notes are on the crystal's structure and ground state.", "In our tests on compounds of Rh, Ir, Pd, Pt or Au with oxygen or a halogen, the gap in r²SCAN was typically 30 to 50% narrower than HSE06's, which may itself be too wide."], "values": {"r²SCAN_gap_without_the_coupling_eV": 2.21, "r²SCAN_gap_with_the_coupling_eV": 2.27, "valence_top_at": "Γ", "conduction_bottom_at": "near k = (0.56, 0, 0.11)", "valence_spin_splitting_meV": 0, "valence_spin_splitting_coefficient_α_eV_Å": 0, "conduction_spin_splitting_meV": 0, "conduction_spin_splitting_coefficient_α_eV_Å": 0}, "structure": {"origin_choice": 2, "cell": {"a": 9.839, "b": 15.754, "c": 19.2}, "sites": [["Sr", "8a", 0.125, 0.125, 0.125], ["Au", "16d", 0.5, 0.5, 0.5], ["S", "32h", 0.0483, 0.3054, 0.9897], ["O", "32h", 0.0268, 0.3674, 0.7127], ["O", "32h", 0.0734, 0.0134, 0.2127], ["O", "32h", 0.0831, 0.0383, 0.6992], ["O", "32h", 0.1011, 0.3224, 0.3127]], "relaxed_in": "r²SCAN", "starting_structure": "a calculated one from the Materials Cloud three-dimensional crystals database, as copied in the data set Massive Atomic Diversity"}, "ground_state": {"method": "r²SCAN", "program": "dft", "energy_above_hull_meV_per_atom": 0, "magnetic_order": "none"}, "notes_on_the_results": {"notes": ["Without the coupling, neither edge is a threefold level that lies clear of the other bands, so no split-off energy is given."]}, "run_times": {"this_property": ["r²SCAN+SOC single point with band energies (46 atoms, 16 k-points, with a search for the band edges over many further k-points): 60 s on 16 vCPUs (AMD EPYC)."]}}